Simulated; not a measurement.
{"formula": "BaGa2Sb2", "space_group": "Pnma", "property": "Bader charges", "method": {"name": "r²SCAN+rVV10, with Bader's analysis of the density", "program": "our DFT code", "known_error": "In our tests on over 100 crystals, our DFT code's and VASP's mean charges of an element differed by 0.01 e in the median, and by about 0.3 e at most, in perchlorates, where our DFT code's match a calculation with all the electrons."}, "notes": ["Sites are numbered by element in the order of the structure's list, and are given only where an element's atoms differ by 0.05 e or more.", "A Bader charge is not an oxidation state: in a salt it's usually smaller, and in an alloy it also counts how the atoms share the space.", "Our own script averages the atoms' charges, and gives any maximum of the density on a bond between two like atoms of a non-metal or metalloid to those atoms.", "The values leave out spin–orbit coupling."], "caution": "The crystal's structure or ground state is in some doubt; see the notes after the results.", "structure": {"cell": {"a": 25.543, "b": 4.437, "c": 10.262}, "sites": [["Ba", "4c", 0.0382, 0.25, 0.2198], ["Ba", "4c", 0.2926, 0.25, 0.9492], ["Ga", "4c", 0.0349, 0.25, 0.6036], ["Ga", "4c", 0.0791, 0.25, 0.8214], ["Ga", "4c", 0.2848, 0.25, 0.2972], ["Ga", "4c", 0.3181, 0.25, 0.5314], ["Sb", "4c", 0.171, 0.25, 0.6995], ["Sb", "4c", 0.1857, 0.25, 0.1854], ["Sb", "4c", 0.4212, 0.25, 0.4725], ["Sb", "4c", 0.4302, 0.25, 0.9797]], "relaxed_in": "r²SCAN+rVV10", "starting_structure": "a measured one from the Crystallography Open Database"}, "values": {"mean_charges_e": {"Ba": 1.3, "Ga": 0.11, "Sb": -0.76}, "charges_of_unlike_sites_e": {"Ga1": 0.08, "Ga2": 0.17, "Ga3": 0.0, "Ga4": 0.2, "Sb1": -0.62, "Sb2": -0.82, "Sb3": -0.79, "Sb4": -0.81}, "mean_basin_volumes_Å3": {"Ba": 28.0, "Ga": 20.4, "Sb": 38.3}}, "ground_state": {"method": "r²SCAN+rVV10", "program": "our DFT code", "energy_above_hull_meV_per_atom": 0, "magnetic_order": "none"}, "notes_on_the_results": {"notes": ["The remaining notes are on the crystal's structure and ground state.", "Learned potentials relaxed some other structures of this formula and put them higher, and DFT didn't calculate them, so one may still be lower.", "The ground state's band edges weren't searched for again with spin–orbit coupling, so its gap with that may be too wide.", "In r²SCAN+rVV10, a gap as narrow as this crystal's is often half the real one, or less."]}, "run_times": {"this_property": ["Our DFT code, r²SCAN+rVV10 single point with Bader charges (40 atoms, 36 k-points): 61 s on 16 vCPUs (AMD EPYC)."]}}